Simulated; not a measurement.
{"formula": "Bi2NiScO6", "space_group": "Pc", "property": "relaxed structure and formation energy", "method": {"name": "r²SCAN+U (U = 2.4 eV on Ni)", "program": "dft", "known_error": "On oxides and halides with a U in our tests, it missed measured formation enthalpies by 0.03 eV per atom and volumes by 1% on average. Its competing phases and elements may have used any of our builds. Put on one zero, their energies agreed within 0.13 meV per atom in nine of ten, but about one magnetic run in fifty ended in another state."}, "notes": ["A learned potential took the relaxation's first steps, and DFT finished it. No distortion of lower symmetry was looked for, except any that an order of spins or orbitals brings, so the crystal may be unstable against one.", "The values with spin–orbit coupling rest on a further run, with no atom moved and the spins started along c. All the others leave it out. In our tests on four compounds of Pb, formation energies lay 0.12 eV per atom below measured enthalpies on average without the coupling, and 0.03 below with it.", "The hull is built from a list of measured and predicted phases of these elements, in the same method. Most of those were relaxed by a learned potential and then loosely by DFT, which in a few left the potential's cell as it was.", "The energies of the metals with a U, and of O₂, F₂ and Cl₂, each have a shift that is fitted to measured formation enthalpies.", "A label such as Bi1 counts that element's sites, in the structure's order.", "Our list of phases has no other structure of this formula, so none was compared.", "In our tests on oxides of divalent Mn or Ni, the gap in r²SCAN with a U was mostly too narrow, by up to 1.8 eV.", "r²SCAN+U can choose the wrong magnetic order, or give one to a crystal that really has none."], "caution": "Some of these results are doubtful; see the notes after them.", "values": {"formation_energy_eV_per_atom": -1.859, "energy_above_hull_meV_per_atom": 85, "band_gap_eV": 0.38, "gap_is_direct": false, "least_direct_gap_eV": 0.39, "density_g_per_cm3": 8.24, "volume_Å3_per_atom": 12.45, "magnetic_order": "antiferromagnetic", "kind_of_order_is_decided_in_this_method": true, "net_moment_μB_per_formula_unit": 0.0, "formation_energy_with_spin_orbit_eV_per_atom": -1.763, "band_gap_with_spin_orbit_eV": 0.38, "dimensions_of_bonding": 3, "is_polar": true, "nearest_neighbours_Å": {"Ni–O": 2.07, "Sc–O": 2.09, "Bi–O": 2.17}, "neighbours": {"Bi1": "7 O (6 at 2.17 to 2.44 and 1 at 2.94 Å) [1 more O at 3.08 Å]", "Bi2": "8 O at 2.22 to 2.83 Å [1 more O at 3.34 Å]", "Ni": "6 O at 2.07 to 2.15 Å [NiO₆ octahedron, angles 85 to 94°]", "Sc": "6 O at 2.09 to 2.15 Å [ScO₆ octahedron, angles 83 to 97°]", "O1": "1 Ni at 2.08 Å, 1 Sc at 2.12 Å and 3 Bi (1 at 2.26, 1 at 2.44 and 1 at 2.94 Å)", "O2 and O6": "1 Sc at 2.09 to 2.10 Å, 1 Ni at 2.12 to 2.15 Å and 3 Bi (1 at 2.19 to 2.29 and 2 at 2.71 to 2.83 Å)", "O3 and O5": "1 Ni at 2.07 to 2.09 Å, 1 Sc at 2.15 Å and 2 Bi at 2.22 to 2.41 Å", "O4": "1 Ni at 2.07 Å, 1 Sc at 2.09 Å and 2 Bi at 2.17 and 2.53 Å"}, "shortest_distances_of_other_pairs_Å": {"Bi–Sc": 3.15, "Bi–Ni": 3.23, "Bi–Bi": 3.81, "Ni–Sc": 3.9}, "lowest_mixture_of_other_formulas": [{"formula": "Bi4O7", "space_group": "P-1", "share_of_atoms": 0.55, "formation_energy_eV_per_atom": -1.291, "structure_is_from": "the Materials Project"}, {"formula": "Sc2O3", "space_group": "Ia-3", "share_of_atoms": 0.25, "formation_energy_eV_per_atom": -3.946, "structure_is_from": "the Materials Project"}, {"formula": "NiO", "space_group": "Fm-3m", "share_of_atoms": 0.2, "formation_energy_eV_per_atom": -1.234, "structure_is_from": "the Materials Project"}], "energy_above_that_mixture_meV_per_atom": 85}, "structure": {"cell": {"a": 5.439, "b": 5.808, "c": 9.57, "beta": 124.55}, "sites": [["Bi", "2a", 0, 0.1926, 0], ["Bi", "2a", 0.4558, 0.2934, 0.4772], ["Ni", "2a", 0.7171, 0.255, 0.2279], ["Sc", "2a", 0.2192, 0.2488, 0.7326], ["O", "2a", 0.0838, 0.0745, 0.269], ["O", "2a", 0.3388, 0.4399, 0.1768], ["O", "2a", 0.4477, 0.0374, 0.6558], ["O", "2a", 0.5966, 0.2895, 0.9811], ["O", "2a", 0.8481, 0.1955, 0.4745], ["O", "2a", 0.9465, 0.4209, 0.7888]], "relaxed_in": "r²SCAN+U (U = 2.4 eV on Ni)", "before_relaxation": {"source": "a calculated one from the Alexandria database", "space_group": "P2_1/c", "cell": {"a": 5.495, "b": 5.839, "c": 9.636, "beta": 124.58}, "sites": [["Bi", "4e", 0.2404, 0.0547, 0.7538], ["Ni", "2a", 0, 0, 0], ["Sc", "2d", 0.5, 0, 0.5], ["O", "4e", 0.1224, 0.1895, 0.4394], ["O", "4e", 0.2655, 0.6875, 0.4454], ["O", "4e", 0.3701, 0.0495, 0.2471]]}}, "notes_on_the_results": {"notes": ["The crystal's relaxation began in space group P2_1/c with 20 atoms in the primitive cell, and didn't keep that symmetry.", "Through its 7 O, Bi1 shares a face with 1 Sc, edges with 3 Bi, 3 Ni and 1 Sc, and corners with 5 Bi, 1 Ni and 2 Sc. Through its 8 O, Bi2 shares faces with 1 Ni and 1 Sc, edges with 3 Bi, 2 Ni and 2 Sc, and corners with 7 Bi, 1 Ni and 1 Sc. Through its 6 O, Ni shares a face with 1 Bi, edges with 5 Bi, and corners with 2 Bi and 6 Sc. Through its 6 O, Sc shares faces with 2 Bi, edges with 3 Bi, and corners with 3 Bi and 6 Ni.", "The formation energy is relative to rhombohedral Bi, Ni's fitted energy, hcp Sc (ferromagnetic in r²SCAN, unlike the real metal; the moments lower that metal by about 40 meV per Sc atom) and O₂'s fitted energy.", "Against the structure on which the magnetic orders were first compared, the lowest one's relaxation shifts atoms by up to 0.21 Å.", "Occupations of the d shells' natural orbitals, out of 1 for each spin, with U = 2.4 eV on Ni: Ni, majority 1.00 × 3, 0.99, 0.98 and minority 1.00, 0.99, 0.98, 0.15 × 2.", "The electrons with a U may settle in several states, and this is the lowest that a search found in this cell.", "The band gap is indirect, from a point near k = (0.39, 0.18, −0.76) to a point near k = (0.45, 0.17, −0.62). At their nearest, the two edges' k-points lie 0.17 Å⁻¹ apart. The least direct gap lies at a point near k = (0.42, 0.21, −0.71). Here k is in the reciprocal axes of the conventional cell.", "Spin–orbit coupling changes the gap by at most a third, and on average narrows the direct gaps by under a third of the least one, so the bands are taken not to be inverted by it."]}, "run_times": {"relaxation_and_ground_state": ["The learned potential PET-OMat, first guess at the structure, which DFT may not use (20 atoms): 9 s on 4 vCPUs (AMD EPYC).", "r²SCAN+U single point, 4 runs (20 atoms, 36 k-points, spin-polarised): 29 to 96 s each on 4 vCPUs (AMD EPYC), summing to 3.6 min.", "r²SCAN+U single point, 43 runs: from 8 s (20 atoms, 120 k-points, light settings) to 7.8 min (40 atoms, 240 k-points, spin-polarised) on 16 vCPUs, summing to 46 min.", "r²SCAN+U search for the lowest filling of the orbitals, 3 runs (spin-polarised, light settings): from 58 s (40 atoms, 6 k-points) to 2.7 min (20 atoms, 12 k-points) on 4 vCPUs (AMD EPYC), summing to 5.1 min.", "r²SCAN+U relaxation, 7 runs (spin-polarised): from 53 s (20 atoms, 160 k-points, 8 steps) to 11 min (40 atoms, 80 k-points, 17 steps) on 16 vCPUs (AMD EPYC), summing to 28 min.", "r²SCAN+U single point with band energies, 4 runs (20 atoms, spin-polarised): from 34 s (60 k-points, bands at 23 k-points) to 91 s (150 k-points, bands at 282 k-points) on 16 vCPUs (AMD EPYC), summing to 4.8 min.", "r²SCAN+U+SOC single point with band energies, 2 runs (20 atoms, 60 k-points): 4.7 min (bands at 23 k-points) and 29 min (with a search for the band edges over many further k-points) on 16 vCPUs (AMD EPYC).", "Together these used 31 vCPU-hours."]}}